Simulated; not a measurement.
{"formula": "SrTiO3", "space_group": "Imma", "property": "core-level binding energy in X-ray photoemission", "of": {"line": "Sr 3d5/2"}, "method": {"name": "HSE06 without the valence electrons' spin–orbit coupling, with a core electron taken out of one atom in a supercell of 80 atoms, and the valence electrons relaxed (ΔSCF)", "program": "dft", "known_error": "In our tests without moments, this calculation in HSE06 put 15 measured lines of elements past Ti too low by 0.4 to 2.8 eV, so only differences between one element's crystals should be set against measurements."}, "notes": ["The hole leaves the supercell charged. The DFT code adds 0.37 eV for its periodic images, with the electrons' permittivity of 5.6 to 5.7 that it gives in r²SCAN.", "Counted from the valence band's top, an energy tells as much of that top as of the atom's charge, and a spectrum that is counted from the Fermi level would lie higher.", "The energies are the calculation's own, with no measured line to set their scale. In the supercell, the DFT code's search for a lower state of the electrons was off. Satellites, vibrations and surfaces are left out.", "The remaining notes are on the crystal's structure and ground state.", "The gap in r²SCAN is typically 20 to 30% too narrow, by our tests."], "values": {"binding_energy_from_the_valence_band_top_eV": 129.6, "counted_from": "the valence band's top"}, "structure": {"cell": {"a": 5.522, "b": 7.805, "c": 5.53}, "sites": [["Sr", "4e", 0, 0.25, 0.5003], ["Ti", "4a", 0, 0, 0], ["O", "4e", 0, 0.25, 0.0228], ["O", "8g", 0.25, 0.5115, 0.25]], "relaxed_in": "r²SCAN", "starting_structure": "a calculated one from the Open Quantum Materials Database"}, "measured": ["The measured binding energy of the core level of its Sr atoms is 130.54 eV, for the 3d5/2 line, counted from the valence band's top, by x-ray photoemission, on a Nb-doped single crystal, for the crystal whose published structure has space group Pm-3m (Chambers et al., arXiv:1006.1378, 2010)."], "ground_state": {"method": "r²SCAN", "program": "dft", "energy_above_hull_meV_per_atom": 0, "magnetic_order": "none"}, "notes_on_the_results": {"notes": ["The same calculation in plain r²SCAN gives 131.68 eV. Part of that difference is the core's own, and alike in all of the element's crystals.", "The remaining notes are on the crystal's structure and ground state.", "The crystal's relaxation began in space group Pnma with 20 atoms in the primitive cell, and ended within 0.03 Å of the higher symmetry of space group Imma."]}, "run_times": {"this_property": ["HSE06 single point (10 atoms, 64 k-points): 9 s on 16 vCPUs (AMD EPYC).", "r²SCAN DFPT permittivity and Born charges with their ground state (10 atoms, 144 k-points, further k-points of its own for the field's response): 12 s on 16 vCPUs (AMD EPYC).", "pydefect, image-charge correction: 2 s on 4 vCPUs (AMD EPYC).", "HSE06 ΔSCF core-level binding energy from a ground state and a spin-polarised core-hole run (80 atoms, 8 k-points): 18 min on 32 vCPUs (Intel Xeon).", "r²SCAN single point (10 atoms, 64 k-points): 5 s on 4 vCPUs (Intel Xeon).", "r²SCAN ΔSCF core-level binding energy from a ground state and a spin-polarised core-hole run (80 atoms, 8 k-points): 87 s on 16 vCPUs (AMD EPYC).", "Together these used 9.9 vCPU-hours."]}}